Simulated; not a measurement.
{"formula": "CuMg2WO6", "space_group": "P2_1/c", "property": "altermagnetism and spin splitting", "method": {"name": "r²SCAN+U (U = 3 eV on Cu and 3 eV on W)", "program": "dft", "known_error": "Its classing of a given order agreed with a second analysis for all 137 antiferromagnets in our tests, so it is as sure as the calculated order and structure."}, "notes": ["In the calculated order, spins are opposed in all of the Cu–Cu pairs at 5.00 Å and in none at 5.11 Å. The real crystal's pattern can be another.", "The values leave out spin–orbit coupling.", "The remaining notes are on the crystal's structure and ground state.", "In our tests on ten oxides and oxychlorides of divalent Cu, the gap in r²SCAN with a U missed measured ones by 0.4 eV on average, and was from 1.0 too narrow to 0.4 too wide.", "r²SCAN+U can choose the wrong magnetic order, or give one to a crystal that really has none."], "structure": {"cell": {"a": 4.999, "b": 5.114, "c": 9.562, "beta": 120.17}, "sites": [["Cu", "2a", 0, 0, 0], ["Mg", "4e", 0.2033, 0.0406, 0.7198], ["W", "2d", 0.5, 0, 0.5], ["O", "4e", 0.1455, 0.1908, 0.4628], ["O", "4e", 0.2068, 0.711, 0.3887], ["O", "4e", 0.4473, 0.1214, 0.3003]], "relaxed_in": "r²SCAN+U (U = 3 eV on Cu and 3 eV on W)", "starting_structure": "a calculated one from the Materials Project"}, "values": {"is_altermagnet": false, "largest_spin_moment_within_a_sphere_μB": 0.68, "best_other_order_less_best_altermagnet_meV_per_magnetic_atom": -7.5}, "ground_state": {"method": "r²SCAN+U", "program": "dft", "energy_above_hull_meV_per_atom": 85, "magnetic_order": "antiferromagnetic"}, "notes_on_the_results": {"notes": ["It isn't an altermagnet, since a translation takes one spin's atoms to the other's, which makes the two spins' bands the same at every k-point. Of the orders that were searched, the best altermagnet lies 7.5 meV per Cu higher. That compares the best order of each sort on the structure and k-points of the search's rougher runs, and so leaves out what each gains by relaxing."]}}